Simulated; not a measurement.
{"formula": "VO2Te", "space_group": "C2/m", "property": "band gap", "method": {"name": "HSE06, without phonons or spin–orbit coupling", "program": "dft", "known_error": "In our tests HSE06 left no gap in two magnets that are measured to have one of about 1 eV or more."}, "notes": ["The calculation keeps the crystal's symmetry, so it could miss a gap that needs orbitals or charges to order, or atoms to pair.", "The remaining notes are on the crystal's structure and ground state.", "r²SCAN+U can choose the wrong magnetic order, or give one to a crystal that really has none.", "With a U, an order of the d orbitals can distort a crystal far more than it really does."], "caution": "The crystal's structure or ground state is in some doubt; see the notes after the results.", "values": {"band_gap_eV": 0.0, "sizes_of_the_largest_moments_within_atomic_spheres_μB": {"V": 1.78}}, "structure": {"cell": {"a": 5.717, "b": 3.081, "c": 6.745, "beta": 108.87}, "sites": [["V", "2a", 0, 0, 0], ["O", "4i", 0.3922, 0, 0.1564], ["Te", "2d", 0, 0.5, 0.5]], "relaxed_in": "r²SCAN+U (U = 1 eV on V)", "starting_structure": "a calculated one from the Alexandria database"}, "ground_state": {"method": "r²SCAN+U", "program": "dft", "energy_above_hull_meV_per_atom": 334, "band_gap_eV": 0.0, "band_gap_with_spin_orbit_eV": 0.0, "magnetic_order": "ferromagnetic", "kind_of_order_is_decided_in_this_method": false}, "notes_on_the_results": {"notes": ["Neither spin has a gap at the Fermi level in HSE06.", "The remaining notes are on the crystal's structure and ground state.", "The crystal's relaxation began in space group R-3m with 4 atoms in the primitive cell, and didn't keep that symmetry.", "The magnetic order is undecided, since the lowest states are too close to rank with confidence.", "The crystal comes out as a metal with its U, which suits insulators: a U favours moments, and an order of charges or orbitals that would open a gap can be missed."]}, "run_times": {"this_property": ["HSE06 single point with band energies, 2 runs (4 atoms, 300 k-points, bands at 12 k-points, spin-polarised): 26 s each on 16 vCPUs (AMD EPYC).", "PBEsol+U single point, 2 runs (4 atoms, 50 k-points, spin-polarised): 5 to 6 s each on 4 vCPUs (AMD EPYC).", "PBEsol+U search for the lowest filling of the orbitals (4 atoms, 50 k-points, spin-polarised, light settings): 13 s on 4 vCPUs (AMD EPYC).", "Together these used 15 vCPU-minutes."]}}